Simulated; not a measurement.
{"formula": "YOF", "space_group": "P2_1/c", "property": "lattice thermal conductivity", "of": {"temperature_K": 600}, "method": {"name": "the phonons' Boltzmann equation with three-phonon, four-phonon and isotope scattering, and wave-like tunnelling between branches, on forces from r²SCAN", "program": "The DFT code, phono3py 4.13 and FourPhonon 1.3, with our own scripts for the force constants", "known_error": "In our test of r²SCAN near 300 K on 7 crystals with such strongly damped phonons, it was typically a factor of 1.4 from the measured value, and mostly too low."}, "notes": ["The crystal is taken as perfectly ordered, and any mixing of its elements on one kind of site, as in a solid solution, would usually lower the conductivity, and greatly if their masses differ widely.", "The conductivity is a mean over directions, for the perfect lattice as it is at 0 K, whether or not that survives to this temperature.", "The force constants were fitted to the forces in 118 randomly displaced supercells, with Born charges found by perturbation theory with r²SCAN.", "The strongest bonds set the cubic forces' share, which says little of a loosely held atom.", "The carriers' medians are weighted by the heat that each mode carries, and that of the free path needn't be the product of the other two. These medians follow whichever modes still carry the heat, so more scattering can raise them.", "Branches are counted from the lowest at each wavevector.", "The phonons' mesh has 729 wavevectors, and a listed mode's share of the heat is that of all its equivalent wavevectors together. The modes nearest Γ also stand for the longer waves that the mesh misses, so their shares, and those of the lowest frequencies, depend on the mesh. The four-phonon rates are sampled at random, so the lifetime and share of a mode that is scattered mostly that way can be far off.", "Tunnelling between branches is in the conductivity, and is left out of the shares of the heat and of the medians. Tunnelling isn't calculated again for any figure in grains, with one isotope or without four-phonon scattering.", "The grains' walls are taken to scatter every phonon.", "Wavevectors q are in the reciprocal axes of the conventional cell.", "The remaining notes are on the crystal's structure and ground state.", "The gap in r²SCAN is typically 20 to 30% too narrow, by our tests."], "caution": "Some of these results are doubtful; see the notes after them.", "values": {"conductivity_W_per_m_K": 3.6, "conductivity_by_axis_W_per_m_K": {"a": 2.7, "b": 3.5, "c": 4.6}, "principal_conductivities_W_per_m_K": [2.7, 3.5, 4.7], "isotopically_pure_conductivity_W_per_m_K": 3.6, "conductivity_in_100_nm_grains_W_per_m_K": 3.2, "lattice_thermal_diffusivity_mm2_per_s": 1.3, "isochoric_heat_capacity_MJ_per_m3_K": 2.77, "heat_carriers": {"median_free_path_nm": 5.8, "median_speed_km_per_s": 3.1, "median_lifetime_ps": 1.9, "percent_of_heat_capacity_that_carries_half_the_heat": 2.6}, "frequency_below_which_heat_is_carried_cm-1": {"50%": 94, "90%": 396}, "percent_of_heat_by_frequency_cm-1": {"0 to 50": 25, "50 to 100": 29, "100 to 150": 16, "150 to 200": 9, "200 to 250": 3, "250 to 300": 2, "300 to 350": 1, "350 to 400": 4, "400 to 450": 4, "450 to 500": 4, "over 500": 2}, "percent_of_heat_by_branch": {"1": 21, "2": 22, "3": 13, "4": 9, "5": 2, "6": 3, "7 to 36": 31}, "modes_that_carry_the_most_heat": [{"branch": 3, "at": "q = (0, 0, 1/9)", "equivalent_wavevectors": 2, "frequency_cm-1": 46, "speed_km_per_s": 6.7, "lifetime_ps": 14, "percent_of_heat": 2.4}, {"branch": 3, "at": "q = (1/9, 0, 0)", "equivalent_wavevectors": 2, "frequency_cm-1": 45, "speed_km_per_s": 6.7, "lifetime_ps": 10, "percent_of_heat": 1.8}, {"branch": 2, "at": "q = (0, 1/9, 1/9)", "equivalent_wavevectors": 4, "frequency_cm-1": 37, "speed_km_per_s": 3.8, "lifetime_ps": 16, "percent_of_heat": 1.6}, {"branch": 1, "at": "q = (0, 0, 1/9)", "equivalent_wavevectors": 2, "frequency_cm-1": 20, "speed_km_per_s": 3.5, "lifetime_ps": 31, "percent_of_heat": 1.6}, {"branch": 2, "at": "q = (1/9, 0, −1/9)", "equivalent_wavevectors": 2, "frequency_cm-1": 32, "speed_km_per_s": 4.0, "lifetime_ps": 22, "percent_of_heat": 1.4}, {"branch": 2, "at": "q = (1/9, 1/9, 0)", "equivalent_wavevectors": 4, "frequency_cm-1": 35, "speed_km_per_s": 3.5, "lifetime_ps": 16, "percent_of_heat": 1.4}, {"branch": 2, "at": "q = (0, 0, 1/9)", "equivalent_wavevectors": 2, "frequency_cm-1": 24, "speed_km_per_s": 3.5, "lifetime_ps": 25, "percent_of_heat": 1.2}, {"branch": 2, "at": "q = (0, 1/9, 0)", "equivalent_wavevectors": 2, "frequency_cm-1": 24, "speed_km_per_s": 3.6, "lifetime_ps": 20, "percent_of_heat": 1.0}], "heat_capacity_weighted_anharmonic_linewidth_percent_of_frequency": 4.1, "cubic_forces_at_classical_thermal_displacements_percent_of_harmonic": 20, "four_phonon_percent_of_heat_carrying_phonons_scattering": 19, "tunnelling_percent_of_conductivity": 15}, "structure": {"cell": {"a": 5.607, "b": 5.502, "c": 5.596, "beta": 99.7}, "sites": [["Y", "4e", 0.1953, 0.0245, 0.2863], ["O", "4e", 0.036, 0.7478, 0.51], ["F", "4e", 0.4468, 0.1868, 0.6422]], "relaxed_in": "r²SCAN", "starting_structure": "a calculated one from the Alexandria database"}, "ground_state": {"method": "r²SCAN", "program": "dft", "energy_above_hull_meV_per_atom": 6, "magnetic_order": "none"}, "notes_on_the_results": {"notes": ["The direction of the lowest principal value lies 3° from a.", "The conductivity would be 22% higher without four-phonon scattering, and unchanged in the relaxation-time approximation.", "Our own correction for the longest sound waves, which phono3py's mesh samples poorly, gives 8% of the conductivity.", "At 600 K its phonons are strongly damped. Heat then also shifts their frequencies, which is left out, and can change the value by a third or more.", "A separate calculation of its harmonic spectrum, by frozen waves, found no imaginary mode at its own wavevectors.", "The remaining notes are on the crystal's structure and ground state.", "The crystal lies 6 meV per atom above another structure of this formula, a measured one (COD 2106385) in space group R-3m."]}, "run_times": {"this_property": ["Drawing of randomly displaced supercells: 2 s on 4 vCPUs (AMD EPYC).", "r²SCAN single point, 90 runs: from 11 s (48 atoms, 4 k-points) to 25 s (48 atoms, 2×2×2 k-mesh) on 4 vCPUs (AMD EPYC), summing to 25 min.", "r²SCAN single point, 32 runs: from 6 s (60 atoms, 6 k-points) to 13 s (60 atoms, 12 k-points) on 16 vCPUs (AMD EPYC), summing to 4.8 min.", "r²SCAN DFPT permittivity and Born charges with their ground state (12 atoms, 60 k-points, further k-points of its own for the field's response): 5 s on 16 vCPUs (AMD EPYC).", "phono3py and FourPhonon, phonon Boltzmann transport with three-phonon scattering and randomly sampled four-phonon processes, after a fit of force constants to given forces (12 atoms, 729 three-phonon q-points): 6.5 min on 16 vCPUs (Intel Xeon).", "Together these used 4.7 vCPU-hours."]}}